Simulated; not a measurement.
{"formula": "Sr2CaP4", "space_group": "Fdd2", "property": "band gap", "method": {"name": "HSE06, without phonons or spin–orbit coupling, but for the values that name the coupling", "program": "dft", "known_error": "In our tests on 150 semiconductors to which it gave 1 to 4 eV, HSE06 missed the measured gap by 0.3 eV on average, and was up to about 1 eV too narrow in ionic ones."}, "notes": ["HSE06's band edges were sought on its k-mesh, at points where the ground state's bands lie at or near their edges, and where its own levels pointed to a narrower gap. So a place that symmetry doesn't fix is usually taken from those bands, and is only rough.", "Coordinates of k are in the reciprocal axes of the conventional cell."], "structure": {"cell": {"a": 14.197, "b": 17.255, "c": 5.632}, "sites": [["Sr", "16b", 0.0023, 0.1688, 0], ["Ca", "8a", 0, 0, 0.4885], ["P", "16b", 0.0799, 0.4991, 0.4914], ["P", "16b", 0.0958, 0.1724, 0.5006]], "relaxed_in": "r²SCAN+rVV10", "starting_structure": "a calculated one, made by putting other elements into a structure from the Materials Project or the Crystallography Open Database and relaxing it with the learned potential PET-OMat"}, "values": {"band_gap_eV": 1.49, "gap_type": "indirect", "valence_top_at": "near k = (0, 0, 0.49)", "conduction_bottom_at": "Γ", "least_direct_gap_eV": 1.63, "least_direct_gap_at": "Γ", "band_gap_with_spin_orbit_eV": 1.49}, "ground_state": {"method": "r²SCAN+rVV10", "program": "dft", "energy_above_hull_meV_per_atom": 14, "band_gap_eV": 1.07, "magnetic_order": "none"}, "notes_on_the_results": {"notes": ["Spin–orbit coupling doesn't change the gap in r²SCAN on this structure, and so is taken not to change HSE06's."]}, "run_times": {"this_property": ["HSE06 single point with band energies (14 atoms, 75 k-points, bands at 6 k-points): 62 s on 16 vCPUs (AMD EPYC).", "r²SCAN single point, 2 runs (14 atoms): 10 s (24 k-points) and 30 s (160 k-points) on 4 vCPUs (AMD EPYC).", "r²SCAN single point with band energies (14 atoms, 24 k-points, bands at 45 k-points): 11 s on 16 vCPUs (AMD EPYC).", "r²SCAN single point with band energies (14 atoms, 24 k-points, bands at 11 k-points): 19 s on 4 vCPUs (AMD EPYC).", "r²SCAN+SOC single point with band energies (14 atoms, 24 k-points, with a search for the band edges over many further k-points): 49 s on 16 vCPUs (AMD EPYC).", "Together these used 36 vCPU-minutes.", "Of these, the runs added for a study of the band edges with spin–orbit coupling (methods run: r²SCAN, r²SCAN+SOC) used 20 vCPU-minutes.", "A calculation may also rest on runs that weren't added for it."]}}